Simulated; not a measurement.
{"formula": "BaPdPtZn", "space_group": "R3m", "property": "relaxed structure and formation energy", "method": {"name": "r²SCAN", "program": "our DFT code", "known_error": "On alloys and other crystals with few anions or none in our tests, it missed measured formation enthalpies by 0.05 eV per atom and volumes by 1.5% on average. Its competing phases and elements may have used any of our builds. Put on one zero, their energies agreed within 0.13 meV per atom in nine of ten, but about one magnetic run in fifty ended in another state."}, "notes": ["A learned potential took the relaxation's first steps, and DFT finished it. No distortion of lower symmetry was looked for, except any that an order of spins or orbitals brings, so the crystal may be unstable against one.", "The values with spin–orbit coupling rest on a further run, with no atom moved. All the others leave it out. In our tests on six compounds, our DFT code and VASP differed by 0.01 eV per atom on average in the coupling's effect on the formation energy.", "The hull is built from a list of measured and predicted phases of these elements, in the same method. Most of those were relaxed by a learned potential and then loosely by DFT, which in a few left the potential's cell as it was.", "In our tests the cohesive energies of 22 transition metals missed by 0.4 eV per atom on average, and a compound carries its elements' errors in proportion.", "The states at the Fermi level are averaged over about 0.1 eV.", "The formation energy is relative to bcc Ba, fcc Pd (ferromagnetic in r²SCAN, unlike the real metal; the moments lower that metal by about 10 meV per Pd atom), fcc Pt and hcp Zn.", "Our list of phases has no other structure of this formula, so none was compared."], "values": {"formation_energy_eV_per_atom": -0.681, "energy_above_hull_meV_per_atom": 71, "cohesive_energy_eV_per_atom": 4.0, "band_gap_eV": 0.0, "states_at_fermi_level_per_eV_per_atom": 0.39, "unenhanced_sommerfeld_coefficient_mJ_per_K2_per_mol_of_atoms": 0.92, "density_g_per_cm3": 8.91, "volume_Å3_per_atom": 23.49, "magnetic_order": "none", "formation_energy_with_spin_orbit_eV_per_atom": -0.658, "band_gap_with_spin_orbit_eV": 0.0, "states_at_fermi_level_with_spin_orbit_per_eV_per_atom": 0.4, "dimensions_of_bonding": 3, "is_polar": true, "nearest_neighbours_Å": {"Pt–Zn": 2.6, "Pd–Zn": 2.63, "Ba–Pd": 3.17}, "neighbours": {"Ba": "4 Pd (1 at 3.17 and 3 at 3.45 Å), 4 Pt (1 at 3.21 and 3 at 3.42 Å) and 6 Zn (3 at 3.67 and 3 at 3.84 Å)", "Pd": "3 Zn at 2.63 Å, 3 Pt at 2.73 Å and 4 Ba (1 at 3.17 and 3 at 3.45 Å)", "Pt": "3 Zn at 2.60 Å, 3 Pd at 2.73 Å and 4 Ba (1 at 3.21 and 3 at 3.42 Å)", "Zn": "3 Pt at 2.60 Å, 3 Pd at 2.63 Å and 6 Ba (3 at 3.67 and 3 at 3.84 Å) [icosahedron]"}, "lowest_mixture_of_other_formulas": [{"formula": "BaPd3Zn2", "space_group": "P6/mmm", "share_of_atoms": 0.5, "formation_energy_eV_per_atom": -0.656, "structure_is_from": "Alexandria"}, {"formula": "BaPt", "space_group": "P6_3/mmc", "share_of_atoms": 0.25, "formation_energy_eV_per_atom": -0.893, "structure_is_from": "the Materials Project"}, {"formula": "BaPt3Zn2", "space_group": "P6/mmm", "share_of_atoms": 0.25, "formation_energy_eV_per_atom": -0.799, "structure_is_from": "Alexandria"}], "energy_above_that_mixture_meV_per_atom": 71}, "structure": {"cell": {"a": 4.454, "c": 16.409}, "sites": [["Ba", "3a", 0, 0, 0], ["Pd", "3a", 0, 0, 0.1934], ["Pt", "3a", 0, 0, 0.8044], ["Zn", "3a", 0, 0, 0.4929]], "relaxed_in": "r²SCAN", "before_relaxation": {"source": "a calculated one from the Alexandria database", "space_group": "R3m", "cell": {"a": 4.502, "c": 16.535}, "sites": [["Ba", "3a", 0, 0, 0], ["Pd", "3a", 0, 0, 0.194], ["Pt", "3a", 0, 0, 0.8039], ["Zn", "3a", 0, 0, 0.4925]]}}, "notes_on_the_results": {"notes": ["No lower state came from starting with parallel or opposed spins."]}, "run_times": {"relaxation_and_ground_state": ["The learned potential PET-MAD, first guess at the structure, which DFT may not use (4 atoms): 10 s on 4 vCPUs (Intel Xeon).", "Our DFT code, r²SCAN single point, 8 runs: from 6 s (4 atoms, 320 k-points, light settings) to 30 s (8 atoms, 160 k-points, spin-polarised, light settings) on 4 vCPUs (AMD EPYC), summing to 1.7 min.", "Our DFT code, r²SCAN single point (8 atoms, 256 k-points, spin-polarised, light settings): 22 s on 16 vCPUs (AMD EPYC).", "Our DFT code, r²SCAN relaxation (4 atoms, 500 k-points, 5 steps): 16 s on 4 vCPUs (AMD EPYC).", "Our DFT code, r²SCAN relaxation (4 atoms, 2,560 k-points, 5 steps): 18 s on 16 vCPUs (AMD EPYC).", "Our DFT code, r²SCAN single point with band energies (4 atoms, 675 k-points, bands at 264 k-points): 28 s on 4 vCPUs (AMD EPYC).", "Our DFT code, r²SCAN single point with density of states (4 atoms, 1,568 k-points): 25 s on 4 vCPUs (AMD EPYC).", "Our DFT code, r²SCAN+SOC single point with density of states (4 atoms, 1,568 k-points): 28 s on 16 vCPUs (AMD EPYC).", "Together these used 30 vCPU-minutes."]}}